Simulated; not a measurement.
{"reaction": "[IrCl₄(H₂O)₂]⁻ + Cl⁻ ⇌ [IrCl₅(H₂O)]²⁻ + H₂O", "what": "Binding of Cl⁻, to give Ir(III) with 5 × chloride, at a net charge of −2", "ligand": {"name": "chloride", "as_a_neutral_molecule": "HCl", "SMILES_without_its_movable_protons,_and_with_its_donors_numbered": "[Cl-:1]"}, "about": "An equilibrium in water at 25 °C and infinite dilution, of the sort that decides what wet etches, cleans and polishes dissolve and keep in solution. A complex here has one central atom, and is given in its lowest form found, with whatever number of bound waters that has. Ions and ligands are crossed to fill series, so many of these species would really precipitate, polymerise or react further, or form too slowly to be seen, and none of that is considered.", "series": ["Binding of Cl⁻, to give M(III) with 5 × chloride, at a net charge of −2", "Binding of L, with a charge of −1, to give Ir(III) with 5 × L, at a net charge of −2", "Binding of Cl⁻, to give Ir(III) with n × chloride, at a net charge of +3 − n"], "method": {"solvent": "There are two models of the water, both inside a continuum. The fuller one gives each solute 12 explicit outer waters, beyond any that are bound to its centre. The other has no outer waters. The continuum has no hydrogen bonds, and hydrates small or highly charged ions too weakly, so without outer waters a reaction that neutralises charge is often too favourable by many powers of ten.", "structures": "The learned potential OrbMol-v2, with a cheap continuum and corrections from DFT, searched the number of bound waters, the donors, the protons' places, the shape and the conformation. The lowest forms were then relaxed in B3LYP-D4 by PySCF, in C-PCM water with SMD's radii, with def2-SVP on H to F, def2-TZVP on heavier atoms (less the main groups' f functions), and diffuse functions on N, chalcogens and halogens. They were ranked by their free energy in ωB97M-V, the main method, less 8 kJ/mol for each bound water, which is our estimate of its gain from outer waters. The lowest was given outer waters, as were any close second and any likely form with one or two more bound waters, which may last only among outer ones. The lowest of those was then taken, by that method and the potential's vibrations, or by DFT's own where those were in doubt. It's used in every method. The model with no outer waters uses the form from which that cluster was begun, which needn't be its own lowest. Except under its clusters, a species is described below as it is with no outer waters.", "outer_waters": "The learned potential searched about 250 arrangements of the outer waters on that form, and B3LYP-D4 relaxed the whole of the likeliest cluster in which the solute keeps its protons and ligands. Its vibrations are from one-sided differences of DFT's forces, less the potential's estimate of their anharmonic error. A solute X has the chemical potential of X(H₂O)₁₂, less that of (H₂O)₁₂ at a twelfth of the liquid's concentration. One minimum so stands for the liquid's many arrangements. Bound waters may come off as it relaxes, which leaves more than 12 outer ones, and those further ones are subtracted at water's own chemical potential. The solute's conformation isn't searched again among the waters, so it may keep an inner hydrogen bond that they would really open. A free ligand, or an ion with only water's ligands, usually has the mean of two or three independent searches. Any CCSD(T) value with outer waters is ωB97M-V's, plus what CCSD(T) changes in the reaction without them, in which each proton is for this counted as H₃O⁺ less H₂O. There is none if a species has another form among the waters.", "free_energies": "All methods share the terms for nuclear motion: a rigid rotor with B3LYP-D4's unscaled harmonic vibrations, from differences of its forces, with Grimme's free-rotor entropy for modes under about 100 cm⁻¹. Small imaginary wavenumbers, which waters' nearly free turns often give, count as real. The terms include the spin's multiplicity and the symmetry number, which for a complex and its clusters is that of its donors on the nearest ideal polyhedron, halved if it's chiral and its ligand isn't. A linear complex has the whole molecule's, if that is larger. Other forms, conformers and orbital degeneracy aren't counted. Solutes are at 1 mol/L, and water is the pure liquid.", "stand_ins": "So it searched again, with a closed-shell element standing in for the centre, for the forms and outer waters of [IrCl₄(H₂O)₂]⁻, and for the forms and outer waters of [IrCl₅(H₂O)]²⁻. DFT relaxed both results with the real element, and the second was taken if it was clearly lower or a new form.", "energies": "Final energies are single points by PySCF, in the def2-TZVPD basis with density fitting, in SMD's continuum of water at 25 °C, with SMD18's radii for Br and I and at least 2 Å for each metal. Elements past Kr have def2's scalar-relativistic core potentials, and there is no other relativity, no spin–orbit coupling and no counterpoise correction. The second continuum is C-PCM, with 1.2 times the van der Waals radii (1.32 Å for H, and at least 2.4 Å for metals) and no surface tensions. The values in a vacuum are on the same structures. There most ions with two or more negative charges don't bind their last electrons, which only the basis holds in. CCSD(T) is a composite estimate of its basis limit in a vacuum, with ωB97M-V's solvation energy added: Hartree–Fock in quadruple zeta, MP2's correlation extrapolated from triple and quadruple zeta (both by PySCF), and Psi4's DLPNO-CCSD(T) less its local MP2 in triple zeta, with its normal cut-offs, but for a tight one on pairs and looser ones on triples. The bases are jun-cc-pV(n+d)Z for H, B to F and Al to Cl, cc-pwCVnZ for the d block, and aug-cc-pwCVnZ less its highest diffuse shell for the heavier p block, with core potentials from Cu on. The d block's outer cores and the heavier p block's d shells are correlated, and other cores are frozen. On 14 small reactions of ours, the local approximation was 0.014 eV (0.6% of their mean size) from canonical CCSD(T) on average, and at most 0.04 eV (3%), and bound every complex a little too weakly.", "water": "With outer waters, a water molecule's chemical potential is the step from (H₂O)₁₂ to (H₂O)₁₃, by the means of about 16 searches of each. Without them, it's that of one molecule in the continuum, at 55.34 mol/L.", "properties": "Charges, spins and Wiberg's bond orders are of ωB97M-V's orbitals in SMD, in intrinsic atomic orbitals that are built on the free atoms' Hartree–Fock orbitals. The frontier levels are that calculation's too, where the lowest empty one is often a diffuse state, and the dipole is about the centre of mass.", "tests": "Of 464 species that were searched again with twice the starts, 13 came out over 14 kJ/mol lower with outer waters, which is 2.5 powers of ten in a constant, and 13 as much higher. The largest fall was 25 kJ/mol. Of 925 searches of outer waters on ions that had several, 1 ended over 25 kJ/mol above their middle one, or the lower of two. Such a stray is left out, but wouldn't be noticed in a complex with a ligand, which nearly always has only one. In 189 reactions with no outer waters, ωB97M-V/def2-QZVPPD was 2.9 kJ/mol from the main method on average (4.2% of their free energies' mean size). In 189 reactions with no outer waters, ωB97M-V by Psi4 was 0.9 kJ/mol from the main method on average (1.3% of their free energies' mean size).", "runs": "The runs below include those on rival forms, whose warnings needn't apply to the forms that are used."}, "results": [{"model": "with 12 outer waters", "equation": "[IrCl₄(H₂O)₂]⁻ + Cl⁻ ⇌ [IrCl₅(H₂O)]²⁻ + H₂O", "known_error": "Against 553 binding constants that were measured, or follow from measured constants, ωB97M-V's values with 12 outer waters were 2.5 powers of ten off on average (50% of their mean size), with a mean error of +1.8. The other methods' average misses were: PBE0-D3(BJ) 3.3, r²SCAN-D4 2.9, CCSD(T) 2.5 (on 131). Between like-charged cases that differ only in the ion or the ligand, the 2741 changes were off by 67% of their measured mean size, and 92% of the 1754 of a power of ten or more had the right sign. Within one oxidation state, the 2708 changes were off by 67% of their measured mean size, and 92% of the 1736 of a power of ten or more had the right sign. The check of ωB97M-V, whose marks were 2 powers of ten, 50% and 85%, was missed. For the 270 with a ligand that we class, like this one, as binding by one donor, the mean error was +0.3, with a standard deviation of 1.9. For the 12 with this case's charges, the mean error was −0.8, with a standard deviation of 2.0. For the 39 with this ligand, the mean error was −1.0, with a standard deviation of 2.0. Too few have this ion to give an error for those.", "scatter": "Independent searches of one solute's outer waters scatter by about 6 kJ/mol, which here is a standard deviation of about 1.5 in the value.", "log₁₀ K of binding": {"ωB97M-V": -2.0, "PBE0-D3(BJ)": -2.1, "r²SCAN-D4": -2.4, "CCSD(T)": -0.9}, "agreement": "The 4 methods agree in sign, and span 1.5, or 75% of ωB97M-V's value. They share the structures and the model of the water, whose errors aren't in that spread."}, {"model": "with no outer waters", "equation": "[IrCl₄(H₂O)₂]⁻ + Cl⁻ ⇌ [IrCl₅(H₂O)]²⁻ + H₂O", "known_error": "Against 553 binding constants that were measured, or follow from measured constants, ωB97M-V's values with no outer waters were 9.3 powers of ten off on average (185% of their mean size), with a mean error of +9.3. The other methods' average misses were: PBE0-D3(BJ) 10.0, r²SCAN-D4 10.1, LC-ωPBE-D3(BJ) 10.4, CCSD(T) 9.1 (on 188). Between like-charged cases that differ only in the ion or the ligand, the 2741 changes were off by 121% of their measured mean size, and 93% of the 1754 of a power of ten or more had the right sign. Within one oxidation state, the 2708 changes were off by 120% of their measured mean size, and 93% of the 1736 of a power of ten or more had the right sign. The check of ωB97M-V, whose marks were 2 powers of ten, 50% and 85%, was missed. For the 270 with a ligand that we class, like this one, as binding by one donor, the mean error was +6.9, with a standard deviation of 5.1. For the 12 with this case's charges, the mean error was +3.5, with a standard deviation of 5.4. For the 39 with this ligand, the mean error was +8.3, with a standard deviation of 4.2. Too few have this ion to give an error for those.", "log₁₀ K of binding": {"ωB97M-V": 3.8, "PBE0-D3(BJ)": 4.0, "r²SCAN-D4": 4.0, "LC-ωPBE-D3(BJ)": 3.7, "CCSD(T)": 4.8}, "agreement": "The 5 methods agree in sign, and span 1.1, or 29% of ωB97M-V's value. They share the structures and the model of the water, whose errors aren't in that spread.", "in_another_continuum": {"ωB97M-V in C-PCM": 3.6}}], "free_energy's_parts_kJ_per_mol": {"ωB97M-V energy in a vacuum": 208.4, "ωB97M-V SMD solvation": -224.1, "B3LYP-D4 nuclear motion, with spin and symmetry": -5.7, "total with no outer waters": -21.4, "ωB97M-V change to the model with outer waters": 32.7, "total with 12 outer waters": 11.3}, "species": [{"species": "[IrCl₄(H₂O)₂]⁻", "spin": "singlet", "spins_tried": ["singlet"], "coordination_number": 6, "shape": "octahedral", "opposite_each_other": ["Cl and Cl", "Cl and H₂O", "Cl and H₂O"], "bonds_to_the_centre": [{"donor": "Cl", "B3LYP-D4_lengths_Å": [2.352, 2.352, 2.393, 2.394], "ωB97M-V_bond_orders": [0.57, 0.57, 0.47, 0.46]}, {"donor": "H₂O", "B3LYP-D4_lengths_Å": [2.136, 2.137], "ωB97M-V_bond_orders": [0.29, 0.29]}], "ωB97M-V_charges_e": {"Ir": 1.0, "Cl, on average": -0.59, "H₂O, on average": 0.18}, "most_positive_proton": {"on": "O", "ωB97M-V_charge_e": 0.436, "B3LYP-D4_bond_length_Å": 0.974}, "ωB97M-V_levels_eV": {"highest filled": -8.541, "lowest empty": 0.638}, "ωB97M-V_dipole_D": 10.13, "ωB97M-V_SMD_solvation_energy_kJ_per_mol": -268.0, "CCSD_T1_diagnostic": 0.0166, "B3LYP-D4_zero_point_energy_kJ_per_mol": 146.6, "symmetry_number": 2, "searched": {"relaxations by the learned potential": 528, "constitutions ranked by DFT": 14, "forms that DFT began to relax": 19}, "its_clusters_with_outer_waters": [{"hydrogen_bonds_given_to_the_outer_waters": 4, "hydrogen_bonds_taken_from_them": 8, "ωB97M-V_charge_on_them_e": -0.02, "B3LYP-D4_bonds_to_the_centre_Å": {"Cl": [2.37, 2.384, 2.401, 2.404], "H₂O": [2.104, 2.111]}, "ωB97M-V_chemical_potential_less_that_with_no_outer_waters_kJ_per_mol": -25.9}]}, {"species": "Cl⁻", "spin": "singlet", "ωB97M-V_most_negative_donor's_charge_e": -1.0, "ωB97M-V_levels_eV": {"highest filled": -8.9, "lowest empty": 2.17}, "ωB97M-V_dipole_D": 0.0, "ωB97M-V_SMD_solvation_energy_kJ_per_mol": -269.7, "CCSD_T1_diagnostic": 0.0066, "B3LYP-D4_zero_point_energy_kJ_per_mol": 0.0, "symmetry_number": 1, "its_clusters_with_outer_waters": [{"hydrogen_bonds_given_to_the_outer_waters": 0, "hydrogen_bonds_taken_from_them": 4, "ωB97M-V_charge_on_them_e": -0.25, "ωB97M-V_chemical_potential_less_that_with_no_outer_waters_kJ_per_mol": -32.2}, {"hydrogen_bonds_given_to_the_outer_waters": 0, "hydrogen_bonds_taken_from_them": 4, "ωB97M-V_charge_on_them_e": -0.27, "ωB97M-V_chemical_potential_less_that_with_no_outer_waters_kJ_per_mol": -30.5}, {"hydrogen_bonds_given_to_the_outer_waters": 0, "hydrogen_bonds_taken_from_them": 4, "ωB97M-V_charge_on_them_e": -0.26, "ωB97M-V_chemical_potential_less_that_with_no_outer_waters_kJ_per_mol": -31.9}]}, {"species": "[IrCl₅(H₂O)]²⁻", "spin": "singlet", "spins_tried": ["singlet"], "coordination_number": 6, "shape": "octahedral", "opposite_each_other": ["Cl and Cl", "Cl and Cl", "Cl and H₂O"], "bonds_to_the_centre": [{"donor": "Cl", "B3LYP-D4_lengths_Å": [2.363, 2.405, 2.406, 2.409, 2.409], "ωB97M-V_bond_orders": [0.56, 0.46, 0.46, 0.45, 0.45]}, {"donor": "H₂O", "B3LYP-D4_lengths_Å": [2.147], "ωB97M-V_bond_orders": [0.28]}], "ωB97M-V_charges_e": {"Ir": 0.94, "Cl, on average": -0.62, "H₂O": 0.17}, "most_positive_proton": {"on": "O", "ωB97M-V_charge_e": 0.426, "B3LYP-D4_bond_length_Å": 0.976}, "ωB97M-V_levels_eV": {"highest filled": -8.151, "lowest empty": 0.8}, "ωB97M-V_dipole_D": 8.31, "ωB97M-V_SMD_solvation_energy_kJ_per_mol": -731.0, "CCSD_T1_diagnostic": 0.0167, "B3LYP-D4_zero_point_energy_kJ_per_mol": 81.5, "symmetry_number": 4, "searched": {"relaxations by the learned potential": 528, "constitutions ranked by DFT": 12, "forms that DFT began to relax": 15}, "B3LYP-D4_harmonic_wavenumbers_cm⁻¹": "103 121 124 136 138 139 149 169 175 186 268 268 275 288 304 383 662 727 1597 3671 3737", "B3LYP-D4_atoms_Å": "Ir 0.000 0.000 0.000; Cl 0.891 2.170 -0.287; Cl 0.211 -0.541 -2.337; Cl 2.183 -0.927 0.403; Cl -0.293 0.342 2.364; Cl -2.265 0.731 -0.377; O -0.838 -1.964 0.225; H -0.696 -2.436 -0.616; H -1.805 -1.853 0.285", "its_clusters_with_outer_waters": [{"hydrogen_bonds_given_to_the_outer_waters": 2, "hydrogen_bonds_taken_from_them": 9, "ωB97M-V_charge_on_them_e": -0.3, "B3LYP-D4_bonds_to_the_centre_Å": {"Cl": [2.376, 2.388, 2.4, 2.413, 2.421], "H₂O": [2.104]}, "ωB97M-V_chemical_potential_less_that_with_no_outer_waters_kJ_per_mol": -33.8}], "the_first_cluster's_B3LYP-D4_atoms_Å": "Ir 0.000 0.000 0.000; Cl 1.547 1.802 -0.090; Cl 0.273 -0.413 -2.362; Cl 1.788 -1.530 0.406; Cl -0.275 0.288 2.367; Cl -1.846 1.503 -0.442; O -1.341 -1.616 0.134; H -1.661 -1.938 -0.742; H -2.158 -1.516 0.705; O -5.563 -0.618 -0.002; H -4.930 -1.110 0.570; H -5.082 -0.532 -0.853; O -3.365 0.587 3.213; H -2.425 0.692 2.957; H -3.867 1.124 2.555; O -2.159 -2.493 -2.336; H -2.849 -1.789 -2.405; H -1.356 -2.075 -2.704; O -3.825 -0.320 -2.201; H -3.198 0.279 -1.740; H -4.074 0.149 -3.012; O 0.931 3.583 -2.694; H 0.161 3.139 -3.109; H 1.111 3.032 -1.903; O -3.558 -1.626 1.601; H -3.526 -0.888 2.260; H -3.487 -2.455 2.135; O -3.070 -3.785 3.208; H -2.119 -3.507 3.270; H -3.048 -4.651 2.773; O -4.704 1.808 1.094; H -3.854 1.865 0.618; H -5.117 0.994 0.717; O -1.301 2.052 -3.602; H -0.817 1.222 -3.403; H -1.775 2.206 -2.765; O 0.286 -4.284 0.934; H 0.718 -3.475 0.586; H -0.527 -4.398 0.389; O -0.481 -2.920 3.226; H -0.186 -3.425 2.430; H -0.439 -1.982 2.953; O -2.066 -4.704 -0.558; H -2.144 -3.977 -1.212; H -2.788 -4.542 0.069"}], "run_times": ["a search by a learned potential (OrbMol-v2, with a cheap continuum), with single points by B3LYP-D4 in C-PCM water in PySCF, 3 runs (3 to 14 atoms): 18 to 107 s each on 8 vCPUs (AMD EPYC).", "relaxation of the likeliest forms by B3LYP-D4 in C-PCM water, in PySCF, 6 runs (9 to 14 atoms): 96 to 361 s each on 8 vCPUs (AMD EPYC, Intel Xeon).", "a search by a learned potential (OrbMol-v2, with a cheap continuum), with single points and forces by B3LYP-D4 in C-PCM water in PySCF, 2 runs (12 to 14 atoms): 190 to 230 s each on 8 vCPUs (AMD EPYC, Intel Xeon).", "a search by a learned potential (OrbMol-v2, with a cheap continuum and a closed-shell stand-in for the centre), with single points and forces by B3LYP-D4 in C-PCM water in PySCF, 2 runs (11 to 12 atoms): 163 to 262 s each on 8 vCPUs (AMD EPYC, Intel Xeon).", "relaxation of the likeliest forms by B3LYP-D4 in C-PCM water, in PySCF (3 atoms): 17 s on 4 vCPUs (AMD EPYC).", "vibrations by B3LYP-D4 in C-PCM water, in PySCF (3 atoms): 5 s on 4 vCPUs (AMD EPYC).", "def2-TZVPD single points in PySCF, in four functionals in SMD water, and in ωB97M-V also in C-PCM and a vacuum, 8 runs (1 to 11 atoms): 9 to 337 s each on 4 vCPUs (AMD EPYC).", "vibrations by B3LYP-D4 in C-PCM water, in PySCF, 2 runs (9 to 11 atoms): 136 to 142 s each on 16 vCPUs (AMD EPYC).", "a search of outer waters by a learned potential (OrbMol-v2, with a cheap continuum), 5 runs (37 to 47 atoms): 419 to 945 s each on 32 vCPUs (AMD EPYC).", "relaxation with outer waters by B3LYP-D4 in C-PCM water, in PySCF, 7 runs (37 to 47 atoms): 310 to 2,121 s each on 16 vCPUs (AMD EPYC, Intel Xeon).", "a search of outer waters by a learned potential (OrbMol-v2, with a cheap continuum), with a closed-shell stand-in for the centre, 2 runs (45 to 47 atoms): 621 to 1,185 s each on 32 vCPUs (AMD EPYC, Intel Xeon).", "vibrations with outer waters by B3LYP-D4 in C-PCM water, in PySCF, 7 runs (37 to 47 atoms): 642 to 1,777 s each on 32 vCPUs (AMD EPYC, Intel Xeon).", "def2-TZVPD single points in PySCF, in three functionals in SMD water, 2 runs (45 to 47 atoms): 1,275 to 1,452 s each on 16 vCPUs (AMD EPYC).", "single point by B3LYP-D4 in C-PCM water, in PySCF (1 atoms): 11 s on 4 vCPUs (AMD EPYC).", "def2-TZVPD single points in PySCF, in three functionals in SMD water, 3 runs (37 atoms): 535 to 639 s each on 8 vCPUs (AMD EPYC, Intel Xeon)."]}